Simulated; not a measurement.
{"formula": "Ni14CuSn", "space_group": "Amm2", "property": "Mössbauer parameters", "of": {"nucleus": "119Sn"}, "method": {"name": "r²SCAN", "program": "dft", "known_error": "In our tests its isomer shifts missed 27 measured ones by 0.12 mm/s on average, and its splittings were typically a quarter off, and too large for tin(II)."}, "notes": ["The parameters are for atoms at rest. Velocities are for the γ ray of 23.87 keV. The splitting has the sign of eQVzz, for the excited level's tabulated quadrupole moment Q of −132 mb (Stone, IAEA, INDC(NDS)-0833, 2021).", "The hyperfine field rests on the calculated magnetic order, leaves out its orbital and dipolar parts, and isn't given as a value. At Sb in Pd₂MnSb it was 15% too large (Phys. Rev. C 13, OSTI 7362589).", "The isomer shift is against CaSnO₃ or SnO₂, from the density at the nucleus by a straight line that is fitted to the measured shifts of 27 sites. How well it ranks similar crystals hasn't been tested.", "Spin–orbit coupling is left out, which can move the gradients at and beside Sn. In our tests it moved some heavy elements' by next to nothing, and Bi's in Bi₂Se₃ by over half.", "The gradients are those of the magnetic state, whose order, uneven filling of the orbitals or slight distortion can give a site a gradient or an asymmetry that the structure's symmetry forbids.", "The remaining notes are on the crystal's structure and ground state.", "r²SCAN can give a metal moments that are too large, or that the real one lacks, and can choose the wrong order."], "structure": {"cell": {"a": 8.209, "b": 5.025, "c": 8.653}, "sites": [["Ni", "2a", 0, 0, 0], ["Ni", "2a", 0, 0, 0.5004], ["Ni", "4c", 0.2415, 0, 0.1642], ["Ni", "4c", 0.2473, 0, 0.6664], ["Ni", "4d", 0, 0.2493, 0.7487], ["Ni", "4e", 0.5, 0.2501, 0.084], ["Ni", "8f", 0.2402, 0.2462, 0.9181], ["Cu", "2b", 0.5, 0, 0.8357], ["Sn", "2b", 0.5, 0, 0.3345]], "relaxed_in": "r²SCAN", "starting_structure": "a calculated one from the Alexandria database"}, "values": {"sites": {"Sn": {"isomer_shift_mm_per_s": 1.37, "quadrupole_splitting_mm_per_s": 0.37, "Vzz_1e21_V_per_m2": -4.48, "asymmetry": 0.01, "Vzz_axis": "along c", "contact_hyperfine_field_T": null}}}, "ground_state": {"method": "r²SCAN", "program": "dft", "energy_above_hull_meV_per_atom": 73, "magnetic_order": "ferromagnetic"}, "notes_on_the_results": {"notes": ["At Sn the calculation gives a contact hyperfine field of +15.8 T, counted as positive along the crystal's net spin moment.", "By Löwdin's projections, Sn's valence shell holds 1.42 s and 3.27 p electrons, of which the p orbital along the axis of Vzz holds 1.09 electrons, and the two across it 1.09 each on average. These counts move charge from anions to cations, so they compare only between sites with like neighbours, and to about 0.03 electron. In our tests an imbalance of under 0.2 electron followed the gradient poorly. In a few test crystals an s electron was worth about +3.6 mm/s of shift, and a p electron −0.4."]}, "run_times": {"this_property": ["r²SCAN single point with electric field gradients, 2 runs (16 atoms, spin-polarised): 3.5 min (500 k-points) and 9.2 min (1,024 k-points) on 16 vCPUs (Intel Xeon).", "r²SCAN single point (16 atoms, 1,200 k-points, spin-polarised): 14 min on 16 vCPUs (Intel Xeon).", "Together these used 7.0 vCPU-hours."]}}